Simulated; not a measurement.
{"formula": "Zr2TiPd", "space_group": "P4/mmm", "property": "relaxed structure and formation energy", "method": {"name": "r²SCAN", "program": "dft", "known_error": "On alloys and other crystals with few anions or none in our tests, it missed measured formation enthalpies by 0.05 eV per atom and volumes by 1.5% on average. Its competing phases and elements may have used any of our builds. Put on one zero, their energies agreed within 0.13 meV per atom in nine of ten, but about one magnetic run in fifty ended in another state."}, "notes": ["A learned potential took the relaxation's first steps, and DFT finished it. No distortion of lower symmetry was looked for, except any that an order of spins or orbitals brings, so the crystal may be unstable against one.", "The hull is built from a list of measured and predicted phases of these elements, in the same method. Most of those were relaxed by a learned potential and then loosely by DFT, which in a few left the potential's cell as it was.", "In our tests the cohesive energies of 22 transition metals missed by 0.4 eV per atom on average, and a compound carries its elements' errors in proportion.", "The states at the Fermi level are averaged over about 0.1 eV.", "The formation energy is relative to ω-Zr (lower in r²SCAN than its usual form), ω-Ti (lower in r²SCAN than its usual form) and fcc Pd (ferromagnetic in r²SCAN, unlike the real metal; the moments lower that metal by about 10 meV per Pd atom).", "Our list of phases has no other structure of this formula, so none was compared."], "caution": "Some of these results are doubtful; see the notes after them.", "structure": {"cell": {"a": 3.363, "c": 6.844}, "sites": [["Zr", "2g", 0, 0, 0.2555], ["Ti", "1c", 0.5, 0.5, 0], ["Pd", "1d", 0.5, 0.5, 0.5]], "relaxed_in": "r²SCAN", "before_relaxation": {"source": "a calculated one from the Alexandria database", "space_group": "P4/mmm", "cell": {"a": 3.307, "c": 7.081}, "sites": [["Zr", "2g", 0, 0, 0.2552], ["Ti", "1c", 0.5, 0.5, 0], ["Pd", "1d", 0.5, 0.5, 0.5]]}}, "values": {"formation_energy_eV_per_atom": -0.34, "energy_above_hull_meV_per_atom": 27, "cohesive_energy_eV_per_atom": 5.38, "band_gap_eV": 0.0, "states_at_fermi_level_per_eV_per_atom": 0.82, "unenhanced_sommerfeld_coefficient_mJ_per_K2_per_mol_of_atoms": 1.94, "density_g_per_cm3": 7.22, "volume_Å3_per_atom": 19.35, "magnetic_order": "antiferromagnetic", "kind_of_order_is_decided_in_this_method": true, "net_moment_μB_per_formula_unit": 0.0, "dimensions_of_bonding": 3, "is_polar": false, "nearest_neighbours_Å": {"Zr–Pd": 2.91, "Zr–Ti": 2.95}, "neighbours": {"Zr": "4 Pd at 2.91 Å, 4 Ti at 2.95 Å and 6 Zr (1 at 3.35, 4 at 3.36 and 1 at 3.50 Å)", "Ti": "8 Zr at 2.95 Å, 4 Ti at 3.36 Å and 2 Pd at 3.42 Å", "Pd": "8 Zr at 2.91 Å, 4 Pd at 3.36 Å and 2 Ti at 3.42 Å"}, "lowest_mixture_of_other_formulas": [{"formula": "Zr2Pd", "space_group": "I4/mmm", "share_of_atoms": 0.75, "formation_energy_eV_per_atom": -0.49, "structure_is_from": "the Materials Project"}, {"formula": "Ti", "share_of_atoms": 0.25}], "energy_above_that_mixture_meV_per_atom": 27}, "notes_on_the_results": {"notes": ["Only some starts reach its moments, and DFT often gives such a metal moments that the real one lacks, so this one's may not be real."]}, "run_times": {"relaxation_and_ground_state": ["The learned potential PET-MAD, first guess at the structure, which DFT may not use (4 atoms): 12 s on 4 vCPUs (AMD EPYC).", "r²SCAN single point, 21 runs: from 5 s (4 atoms, 512 k-points, light settings) to 35 s (8 atoms, 576 k-points, spin-polarised) on 4 vCPUs (AMD EPYC), summing to 4.0 min.", "r²SCAN relaxation, 2 runs (4 atoms, 486 k-points): 11 s (6 steps) and 14 s (7 steps) on 4 vCPUs (AMD EPYC).", "r²SCAN relaxation, 3 runs: from 12 s (4 atoms, 2,700 k-points, 5 steps) to 20 s (8 atoms, 256 k-points, spin-polarised, 7 steps) on 16 vCPUs (AMD EPYC), summing to 51 s.", "r²SCAN single point with band energies (8 atoms, 576 k-points, bands at 157 k-points, spin-polarised): 19 s on 16 vCPUs (AMD EPYC).", "Together these used 37 vCPU-minutes."]}}